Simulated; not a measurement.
{"formula": "Cs2S2O3·H2O", "space_group": "C2/m", "property": "lattice thermal conductivity", "of": {"temperature_K": 300}, "method": {"name": "the phonons' Boltzmann equation with three-phonon, four-phonon and isotope scattering, and wave-like tunnelling between branches, on forces from r²SCAN", "program": "The DFT code, phono3py 4.13 and FourPhonon 1.3, with our own scripts for the force constants", "known_error": "In our tests near 300 K, some in PBEsol, crystals that were too anharmonic for this method or had imaginary modes came out at 0.3 to 4 times the measured value."}, "notes": ["The crystal is taken as perfectly ordered, and any mixing of its elements on one kind of site, as in a solid solution, would usually lower the conductivity, and greatly if their masses differ widely.", "An element's sites are numbered in the order in which the structure lists them.", "Wavevectors q are in the reciprocal axes of the conventional cell.", "The remaining notes are on the crystal's structure and ground state.", "The gap in r²SCAN is typically 20 to 30% too narrow, by our tests."], "caution": "Some of these results are doubtful; see the notes after them.", "structure": {"cell": {"a": 11.281, "b": 5.82, "c": 11.259, "beta": 95.15}, "sites": [["Cs", "4i", 0.1521, 0, 0.4215], ["Cs", "4i", 0.2289, 0, 0.8509], ["H", "8j", 0.0493, 0.1341, 0.1154], ["S", "4i", 0.4544, 0, 0.1296], ["S", "4i", 0.4665, 0, 0.3119], ["O", "4i", 0.1017, 0, 0.1206], ["O", "4i", 0.4055, 0, 0.6467], ["O", "8j", 0.0926, 0.2906, 0.6488]], "relaxed_in": "r²SCAN", "starting_structure": "a calculated one from the Materials Project"}, "values": {"conductivity_W_per_m_K": null}, "ground_state": {"method": "r²SCAN", "program": "dft", "energy_above_hull_meV_per_atom": 28, "magnetic_order": "none"}, "notes_on_the_results": {"notes": ["The conductivity isn't settled, since the calculation gives its phonons a mean width of 23.1% of their frequencies, counting none as over 100%, which is too wide for the method, whose limit is 8%. That width may be the method's error, since the crystal has stiff bonds, with phonons up to 3541 cm⁻¹, and where such bonds swing, as in a molecular ion, this method can overstate four-phonon scattering. Without four-phonon scattering, whose calculated rates are unsure once they are so high, the mean width would be 5.2%. The fitted force constants give no imaginary phonon.", "The solution itself came to 1.11 W/(m K), as a mean over directions. That and the figures below may be far off, and count as no values. In our tests, crystals that were too anharmonic mostly came out at 0.4 to 0.9 times their measured conductivities, but CuI at 4 times. The force constants were fitted to the forces in 70 randomly displaced supercells, with Born charges found by perturbation theory with r²SCAN.", "By direction, the solution came to 1.16 W/(m K) along a, 1.76 along b and 0.42 along c.", "The heat capacity is 1.56 MJ/(m³ K). In displacements as large as classical thermal motion's, the cubic forces are 18% of the harmonic ones. The strongest bonds set that figure, which says little of a loosely held atom. Over all the modes, most of which carry little heat, the phonons' widths are on average 23.1% of their frequencies, and would be 5.2% without four-phonon scattering. Four-phonon collisions make 25% of the scattering of those that carry the heat.", "Half of the heat is carried by phonons below 28 cm⁻¹, and nine tenths below 63, in a spectrum that reaches 3541 and whose widest gap runs from 1644 to 3455. Half is carried by free paths of over 7.3 nm, in modes that hold 0.86% of the heat capacity. Half is carried by phonons that are faster than 1.5 km/s, and half by those that live longer than 3.9 ps. These medians follow whichever modes still carry the heat, so more scattering can raise them. Those figures are of the mean over directions. In the worst one, half of the heat is carried by modes that hold 0.26% of the heat capacity, and the carriers' velocities have a median component that way of 1.1 km/s, and their lifetimes a median of 5.5 ps. In the best, those are 0.62%, 1.2 km/s and 2.9 ps.", "By frequency, in steps of 20 cm⁻¹ from zero, the shares of the heat are 34, 43, 12, 5, 1 and 2%, with 4% above 120. By branch, counted from the lowest at each wavevector, the first 6 carry 23, 28, 22, 7, 5 and 2%, and the other 54 together 13%.", "These are the 8 modes with the largest shares of the heat on this mesh of 350 wavevectors, each with its number of equivalent wavevectors, its frequency, speed and lifetime, and their joint share: branch 3 at q = (1/5, 0, 0), ×2, 19 cm⁻¹, 3.2 km/s, 11 ps, 3.7%; branch 3 at q = (0, 0, 1/5), ×2, 18 cm⁻¹, 3.0 km/s, 12 ps, 3.5%; branch 3 at q = (0, 1/7, 0), ×2, 28 cm⁻¹, 3.2 km/s, 5.4 ps, 2.7%; branch 2 at q = (0, 1/7, 1/5), ×4, 20 cm⁻¹, 2.0 km/s, 8.1 ps, 2.3%; branch 2 at q = (1/5, 1/7, 0), ×4, 18 cm⁻¹, 1.9 km/s, 7.8 ps, 2.2%; branch 3 at q = (1/5, 1/7, 0), ×4, 32 cm⁻¹, 2.6 km/s, 3.9 ps, 2.0%; branch 1 at q = (0, 1/7, 1/5), ×4, 13 cm⁻¹, 1.8 km/s, 7.1 ps, 1.7%; branch 1 at q = (1/5, 1/7, 0), ×4, 14 cm⁻¹, 1.6 km/s, 8.6 ps, 1.7%. The modes nearest Γ also stand for the longer waves that the mesh misses, so their shares, and those of the lowest frequencies, depend on the mesh. The four-phonon rates are sampled at random, so the lifetime and share of a mode that is scattered mostly that way can be far off.", "It would be 14% higher without four-phonon scattering, the same with one isotope of each element, and the same by relaxation times, which treat every collision as resisting the flow. Tunnelling between modes gives 72% of it, or 0.80 W/(m K), which is left out of the shares of the heat above. Our own correction for the longest sound waves, which phono3py's mesh samples poorly, gives 4% of the conductivity. In grains of 100 nm, whose walls scatter every phonon, it is 1.08 W/(m K), or 97% as much. That includes 0.80 W/(m K) of tunnelling, which was calculated again with the walls' scattering added to the modes' widths. Of the heat in those grains, tunnelling aside, half is carried below 29 cm⁻¹ and nine tenths below 67, and the lowest three branches carry 70%. With tunnelling, the conductivity within such a grain is 1.12 W/(m K) along a, 1.73 along b and 0.39 along c. Tunnelling isn't calculated again for the mean values without four-phonon scattering and with one isotope of each element, but is held at 0.80 W/(m K).", "By the fitted force constants, the lowest optical mode at Γ is 32 cm⁻¹, moving the atoms mostly along a, with 65% of its kinetic energy on Cs (45% on Cs2 and 20% on Cs1), 17% on O and 17% on S; and the lowest mode of the waves that double the cell, at q = (0, 0, 1/2), is 16 cm⁻¹, moving the atoms mostly along a, with 64% of its kinetic energy on Cs (51% on Cs2 and 13% on Cs1), 19% on S (12% on S1) and 16% on O. Under 40 cm⁻¹ the fit can be off by tens of cm⁻¹, and can hide a weak instability. A mode can be low because its atoms are heavy, so these shares needn't show which atom is held most loosely.", "At 300 K its phonons are strongly damped. Heat then also shifts their frequencies, which is left out, and can change the value by a third or more. The widths and the four-phonon share may be too high, and the conductivity too low, since the crystal has stiff bonds, with phonons up to 3541 cm⁻¹, and where such bonds swing, as in a molecular ion, this method can overstate four-phonon scattering. Hydrogen's zero-point motion is large, and its effect on the force constants is left out. In our test, r²SCAN gave LiH 1.5 times its measured conductivity, and NaH 3 times a pressed pellet's.", "A separate calculation of its harmonic spectrum, by frozen waves, found no imaginary mode at its own wavevectors."]}, "run_times": {"this_property": ["Drawing of randomly displaced supercells: 1 s on 4 vCPUs (AMD EPYC).", "r²SCAN single point, 62 runs: from 5 s (60 atoms, 4 k-points) to 18 s (100 atoms, 6 k-points) on 16 vCPUs (AMD EPYC), summing to 11 min.", "r²SCAN single point, 12 runs: from 13 s (60 atoms, 2 k-points) to 20 s (80 atoms, 2 k-points) on 4 vCPUs (AMD EPYC), summing to 3.4 min.", "r²SCAN DFPT permittivity and Born charges with their ground state (20 atoms, 24 k-points, further k-points of its own for the field's response): 15 s on 16 vCPUs (AMD EPYC).", "phono3py and FourPhonon, phonon Boltzmann transport with three-phonon scattering and randomly sampled four-phonon processes, after a fit of force constants to given forces (20 atoms, 350 three-phonon q-points): 5.3 min on 16 vCPUs (Intel Xeon).", "Together these used 4.5 vCPU-hours."]}}